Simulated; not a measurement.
{"formula": "Rb6MgCl8", "space_group": "Fm-3m", "property": "relaxed structure and formation energy", "method": {"name": "r²SCAN+rVV10", "program": "dft"}, "notes": ["A learned potential took the relaxation's first steps, and DFT finished it. No distortion of lower symmetry was looked for, except any that an order of spins or orbitals brings, so the crystal may be unstable against one.", "The hull is built from a list of measured and predicted phases of these elements, in the same method. Most of those were relaxed by a learned potential and then loosely by DFT, which in a few left the potential's cell as it was.", "A label such as Cl1 counts that element's sites, in the structure's order.", "The formation energy is relative to bcc Rb, hcp Mg and Cl₂ molecules.", "Our list of phases has no other structure of this formula, so none was compared.", "The gap of a halide in r²SCAN+rVV10 is typically 25 to 35% too narrow, by our tests."], "structure": {"cell": {"a": 12.837}, "sites": [["Rb", "24d", 0, 0.25, 0.25], ["Mg", "4a", 0, 0, 0], ["Cl", "8c", 0.25, 0.25, 0.25], ["Cl", "24e", 0.1998, 0, 0]], "relaxed_in": "r²SCAN+rVV10", "before_relaxation": {"source": "a calculated one, made by putting other elements into a structure from the Materials Project or the Crystallography Open Database and relaxing it with the learned potential PET-OMat", "space_group": "Fm-3m", "cell": {"a": 13.091}, "sites": [["Rb", "24d", 0, 0.25, 0.25], ["Mg", "4a", 0, 0, 0], ["Cl", "8c", 0.25, 0.25, 0.25], ["Cl", "24e", 0.1986, 0, 0]]}}, "values": {"formation_energy_eV_per_atom": -2.256, "energy_above_hull_meV_per_atom": 39, "cohesive_energy_eV_per_atom": 3.41, "band_gap_eV": 5.08, "gap_is_direct": false, "least_direct_gap_eV": 5.19, "density_g_per_cm3": 2.58, "volume_Å3_per_atom": 35.26, "magnetic_order": "none", "dimensions_of_bonding": 3, "is_polar": false, "nearest_neighbours_Å": {"Mg–Cl": 2.57, "Rb–Cl": 3.21}, "neighbours": {"Rb": "6 Cl (2 at 3.21 and 4 at 3.27 Å) [RbCl₆ octahedron, angles 67 to 113°]", "Mg": "6 Cl at 2.57 Å [MgCl₆ octahedron]", "Cl1": "6 Rb at 3.21 Å", "Cl2": "1 Mg at 2.57 Å and 4 Rb at 3.27 Å"}, "lowest_mixture_of_other_formulas": [{"formula": "RbCl", "space_group": "Pm-3m", "share_of_atoms": 0.533, "formation_energy_eV_per_atom": -2.282, "structure_is_from": "the Materials Project"}, {"formula": "Rb2MgCl4", "space_group": "I4/mmm", "share_of_atoms": 0.467, "formation_energy_eV_per_atom": -2.31, "structure_is_from": "the Materials Project"}], "energy_above_that_mixture_meV_per_atom": 39}, "notes_on_the_results": {"notes": ["The RbCl in the mixture lies 5 meV per atom below its usual form, which is in space group Fm-3m (COD 9009736).", "No moments survive from a start with parallel spins.", "The band gap is indirect, from X to Γ. The least direct gap lies at Γ."], "on_the_method": {"known_error": "On compounds with a large volume per atom in our tests, it missed measured formation enthalpies by 0.06 eV per atom and volumes by 1.7% on average. Its competing phases and elements may have used any of our builds. Put on one zero, their energies agreed within 0.13 meV per atom in nine of ten, but about one magnetic run in fifty ended in another state."}}, "run_times": {"relaxation_and_ground_state": ["The learned potential PET-MAD, first guess at the structure, which DFT may not use (15 atoms): 11 s on 4 vCPUs (AMD EPYC).", "r²SCAN+rVV10 single point (15 atoms, 16 k-points, spin-polarised): 21 s on 4 vCPUs (Intel Xeon).", "r²SCAN+rVV10 relaxation (15 atoms, 16 k-points, 5 steps): 16 s on 4 vCPUs (Intel Xeon).", "r²SCAN+rVV10 relaxation (15 atoms, 4×4×4 k-mesh, 2 steps): 11 s on 16 vCPUs (Intel Xeon).", "r²SCAN+rVV10 single point with band energies (15 atoms, 16 k-points, bands at 22 k-points): 9 s on 16 vCPUs (Intel Xeon).", "r²SCAN+rVV10 single point with band energies (15 atoms, 16 k-points, bands at 11 k-points): 13 s on 4 vCPUs (Intel Xeon).", "Together these used 9.4 vCPU-minutes."]}}